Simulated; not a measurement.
{"property": "capture of carriers at a defect's level", "host": "monoclinic HfO₂", "formula": "HfO2", "space_group": "P2_1/c", "defect": "S on a site of O next to W on a site of Hf", "symbol": "S_O–W_Hf", "level": "(-2/-3)", "lies_on": "site 2 of O's 2 kinds (3 Hf at a mean 2.08 Å in the crystal)", "series": ["Capture at the levels of S_O–W_Hf in monoclinic HfO₂", "Capture at the (-2/-3) level of S_O in monoclinic HfO₂, alone and with a neighbouring defect", "Capture at the (-2/-3) level of W_Hf in monoclinic HfO₂, alone and with a neighbouring defect"], "method": "Every value is calculated by DFT, and not measured, in our plane-wave PAW DFT code. Each is under its method's name: the screened hybrid HSE06; DD-r²SCAN, which is r²SCAN with a share of 1/ε∞ = 0.22 of unscreened exact exchange; the middle-range hybrid HISS; or plain r²SCAN, whose gap is too narrow. The cell has 144 sites, on r²SCAN's lattice, with one mean-value k-point and smooth cutoffs centred on 510 eV (HSE06 and HISS) and 540 eV (DD-r²SCAN and r²SCAN). Each charge's start came from a search of many sites, shapes and spins in r²SCAN and HSE06, on an earlier build. HSE06 relaxed those starts. To find two states that a downhill path joins, one charge's structure is then given the other charge and relaxed. Each method relaxed both states at those spins, and followed each along the line through the minima, with closed shells kept unpolarised. Lower electronic states were searched for at both minima's structures, and not at the other points. The points take a looser SCF tolerance than the default, which moved a test's energy by under 0.2 meV. Where the carrier leaves its orbital on the defect, the difference of the two curves is extended as a straight line. Levels have Kumagai and Oba's correction (Phys. Rev. B 89, 195205), and count from that method's own band edges. The ions beyond the cell are added, as a second vibration that a point charge displaces, to the relaxation energies, Huang–Rhys factors, light, barriers and cross-sections. Cross-sections follow Alkauskas, Yan and Van de Walle (Phys. Rev. B 90, 075202), on each method's anharmonic curves. All take HSE06's electron–phonon coupling with the bands within 26 meV of the edge, uncorrected for the cell's charge, and a point charge's Sommerfeld factor at HSE06's harmonic mean mass. That analysis is by our own code. There is no spin–orbit coupling, dispersion term, vibrational entropy or narrowing of the gap by vibrations.", "lab_check": {"result": "This kind missed most of the marks that were set before it was compared with measurements. Only its levels passed. The figures are HSE06's, mostly for Si, Ge and GaN, and no gate oxide or silicon nitride was checked.", "levels": "Passed in HSE06 and DD-r²SCAN, and missed in the other two. 55 of 57 were found, and missed by 0.13 eV on average (10% of the gap), and by up to 0.67. DD-r²SCAN's missed by 0.13, HISS's by 0.18 and r²SCAN's by 0.28. Differences within a host missed by 0.14 eV, which is 90% of their mean size, though those over 0.2 eV had the right sign in 93% of pairs. The only three in oxides (Ga₂O₃ and ZnO) were all about 0.4 eV too shallow (34 to 71% of their depth). HSE06's gaps of GaN and AlN are 8% too narrow, and the other hybrids' 5 to 16% too wide. Oxides' gaps may be further off.", "relaxation_energies": "Missed. 20 were too large by 0.17 eV on average (53% of the measured mean), as an offset and not a factor, and the other hybrids' were larger still. In GaN about 0.07 eV of that comes from how the measured ones are defined. Changes within a host were good to 28%, and those over 0.1 eV had the right sign in 96% of pairs. Ten phonon energies were 37% too low, largely as they leave out the ions beyond the cell.", "light": "Missed. All 16 energies were too low, by 0.45 eV on average (17%; DD-r²SCAN's missed by 12% and HISS's by 11%) and by up to 1.3 in ZnO, though changes over 0.2 eV within a host all had the right sign. Ten widths in GaN were within 11% on average, but their order was unreliable.", "cross_sections": "Missed badly. 30 of 44 got a value. The 16 that release under three times their relaxation energy were off by a median factor of 10, and by up to 10⁵. The other 14 were off by a median factor of about 6,000, and by up to 10¹⁰ or more, nearly all too low, as were all 7 at attractive centres.", "barriers": "Missed. The cross-sections' own had a value for only 11, which missed by 0.02 eV on average, or as much as their size. Of the 16 classical barriers on the curves, 8 were under 0.1 eV, and the rest were 0.12 to 2.3 eV. So a high barrier or a small cross-section here doesn't show that the real capture is slow."}, "known_error": "A random sample, of 69 levels of 25 defects, was repeated in HSE06 in a cell about twice as large, at one k-point. In gaps over 2 eV the levels moved by 0.3% of the gap on average, the relaxation energies by 1.5% of their mean and the barriers by 5% of theirs. In narrower gaps those were 1.3%, 7% and 27%, the last mostly in a few cases. Cross-sections typically moved under twofold, but at worst by over 10⁵ (in Ge). By the later, fuller set of those repeats, about one in nine distances between the minima, and one in seven Huang–Rhys factors, moved by 10% or more. Searching 26 crossings in all coordinates changed their barriers by about 20% of their mean, and lowered 5 by over 0.1 eV. In a small cell, VASP's HSE06 repeated 172 sums of the two relaxation energies to 0.3% of their mean in the wider gaps, and to 0.5% in the narrower. In one more it ended in another electronic state, and was 55% higher. A barrier that rests on an extended curve is rough. Searching 61 defects again, with three times the random moves, found a lower state at 7 of their 183 stable charges (4%).", "definitions": "Q is the mass-weighted distance along the straight line from the higher charge's minimum (x = 0) to the lower's (x = 1). A charge's relaxation energy is its energy at the other's structure above its own minimum. Its phonon energy is from the cell's curvature along Q about that minimum, and its Huang–Rhys factor counts the phonons in its relaxation. A barrier on the curves is the least classical energy at which the two states meet, with the carrier at its band's edge. Tunnelling or a crossing off the line can make a real activation energy far lower, and a repulsive centre's field adds to it. Marcus's is (released − λ)²/4λ, for the mean relaxation energy λ, where the two are within twofold. A capture is inverted if it releases more than the final charge's relaxation energy. Light's energies are vertical ones, between the level and that band's edge. They're given where they lie in the gap and both charges keep the carrier on the defect, and don't show that it glows. A width is at half height, for a Gaussian. It takes one vibration along the line for all those in the cell, and so is narrower than they would give wherever soft and stiff ones both take part. A cross-section is for direct capture by many phonons alone, into one final structure, and is the coefficient over √(3kT/m), with the density-of-states mass. It leaves out capture through excited or hydrogen-like states, other vibrations, Auger capture and light, so a real one can be far larger. The carrier is taken to be in its band, though many oxides trap holes by themselves. A host's atom between the sites, with an empty site beside it, has sometimes just swung aside by about 1 Å, with its bonds whole. A small v is a vacancy.", "notes_with_values_in_HSE06_unless_they_name_another_method": ["In this host HSE06 traps a hole with no defect, about 0.11 eV from its band's edge. So a defect binds one only by as much as its level is deeper than that.", "Some of these results are doubtful; see the notes after them."], "band_gap_eV": {"HSE06": 5.72, "DD-r²SCAN": 6.58, "HISS": 6.58, "r²SCAN": 4.59}, "level_above_valence_band_eV": {"HSE06": 5.31, "DD-r²SCAN": 5.88, "HISS": 6.13, "r²SCAN": 4.46}, "distance_between_the_minima_u½Å": {"HSE06": 2.51, "DD-r²SCAN": 2.45, "HISS": 2.47, "r²SCAN": 2.3}, "longest_move_of_an_atom_Å": {"HSE06": 0.15, "DD-r²SCAN": 0.15, "HISS": 0.14, "r²SCAN": 0.16}, "part_of_each_relaxation_energy_from_ions_beyond_the_cell_eV": 0.28, "states": [{"charge": -2, "net_spin_μB": 2, "structure_in_HSE06": "One S lies 0.55 Å from a 3-fold site of O, with 1 W at 2.34 Å, 2 Hf at 2.38 to 2.52 Å and 6 O at 2.67 to 2.99 Å. One W lies 0.58 Å from a 7-fold site of Hf, with 5 O at 2.07 to 2.34 Å and 1 S at 2.34 Å. Those two atoms are 2.34 Å apart.", "relaxation_energy_eV": {"HSE06": 0.82, "DD-r²SCAN": 0.83, "HISS": 0.86, "r²SCAN": 0.72}, "phonon_energy_meV": {"HSE06": 26, "DD-r²SCAN": 27, "HISS": 28, "r²SCAN": 26}, "Huang_Rhys_factor": {"HSE06": 24.0, "DD-r²SCAN": 23.0, "HISS": 24.0, "r²SCAN": 20.0}}, {"charge": -3, "net_spin_μB": 1, "structure_in_HSE06": "One S lies 0.54 Å from a 3-fold site of O, with 2 Hf at 2.37 to 2.51 Å, 1 W at 2.38 Å and 7 O at 2.68 to 3.07 Å. One W lies 0.71 Å from a 7-fold site of Hf, with 5 O at 2.09 to 2.34 Å, 1 S at 2.38 Å and 1 Hf at 2.72 Å. Those two atoms are 2.38 Å apart.", "relaxation_energy_eV": {"HSE06": 0.8, "DD-r²SCAN": 0.77, "HISS": 0.82, "r²SCAN": 0.64}, "phonon_energy_meV": {"HSE06": 28, "DD-r²SCAN": 27, "HISS": 29, "r²SCAN": 25}, "Huang_Rhys_factor": {"HSE06": 22.0, "DD-r²SCAN": 21.0, "HISS": 22.0, "r²SCAN": 18.0}}], "electron_capture": {"reaction": "S_O–W_Hf(-2) + e⁻ → S_O–W_Hf(-3)", "centre": "repulsive", "energy_released_eV": {"HSE06": 0.41, "DD-r²SCAN": 0.7, "HISS": 0.45, "r²SCAN": 0.13}, "barrier_on_the_curves_eV": {"HSE06": 0.05, "DD-r²SCAN": 0.0, "HISS": 0.04}, "Marcus's_barrier_eV": {"HSE06": 0.05, "DD-r²SCAN": 0.0, "HISS": 0.05, "r²SCAN": 0.11}, "absorbed_light_that_frees_the_carrier_eV": {"HSE06": 1.23, "DD-r²SCAN": 1.53, "HISS": 1.32, "r²SCAN": 0.85}, "direct_multiphonon_cross_section_at_300_K_cm²": {"HSE06": 4.5e-19, "DD-r²SCAN": 3e-18, "HISS": 5.5e-19, "r²SCAN": 3.5e-20}, "its_range_among_the_hybrids_in_decades": 0.8, "in_HSE06": {"coupling_eV_per_u½Å": 0.032, "coupling_taken_at": "S_O–W_Hf(-3)", "Sommerfeld_factor_at_300_K": 0.00016, "coefficient_at_300_K_cm³_per_s": 4.2e-12, "cross_section_cm²": {"150 K": 2.3e-20, "450 K": 1.9e-18}, "its_activation_energy_near_300_K_eV": 0.1}}, "hole_capture": {"reaction": "S_O–W_Hf(-3) + h⁺ → S_O–W_Hf(-2)", "centre": "attractive", "energy_released_eV": {"HSE06": 5.31, "DD-r²SCAN": 5.88, "HISS": 6.13, "r²SCAN": 4.46}, "barrier_rests_on_an_extended_curve_in": "HSE06, DD-r²SCAN, HISS and r²SCAN", "barrier_on_the_curves_eV": {"HSE06": "over 2.5", "DD-r²SCAN": "over 2.5", "HISS": "over 2.5", "r²SCAN": "over 2.5"}, "Marcus's_barrier_eV": {"HSE06": "over 2.5", "DD-r²SCAN": "over 2.5", "HISS": "over 2.5", "r²SCAN": "over 2.5"}, "emitted_light_eV": {"HSE06": 4.49, "DD-r²SCAN": 5.05, "HISS": 5.26, "r²SCAN": 3.73}, "its_width_at_0_K_eV": {"HSE06": 0.45, "DD-r²SCAN": 0.47, "HISS": 0.47, "r²SCAN": 0.45}, "doubts_on_the_cross_section": "In HSE06 the capture releases over three times its relaxation energy, where one vibration gives far too little, and other routes usually take over. An attractive centre often captures much faster through its hydrogen-like states.", "direct_multiphonon_cross_section_at_300_K_cm²": {"HSE06": "under 1e-24", "DD-r²SCAN": "under 1e-24", "HISS": "under 1e-24", "r²SCAN": "under 1e-24"}, "in_HSE06": {"coupling_eV_per_u½Å": 0.011, "coupling_taken_at": "S_O–W_Hf(-2)", "Sommerfeld_factor_at_300_K": 45.0}}, "agreement_between_methods": {"the_level_lies": {"in the gap's upper half": "HSE06, DD-r²SCAN, HISS and r²SCAN"}, "the_lower_barrier_on_the_curves_is": {"the electron's": "HSE06, DD-r²SCAN, HISS and r²SCAN"}, "the_electron's_capture_is": {"not inverted": "HSE06, DD-r²SCAN, HISS and r²SCAN"}, "the_hole's_capture_is": {"inverted": "HSE06, DD-r²SCAN, HISS and r²SCAN"}, "range_of_λ_among_the_hybrids_as_percent_of_its_mean": 5}, "atoms_in_HSE06": {"orbital_that_takes_the_carrier": "By Löwdin's projections at x = 0.5 and one k-point, which can make like atoms differ, it has 57% on W1 (mostly d), 12% on Hf4 (mostly d) and 6% on Hf3 (mostly d), and 2% on the half of the atoms that is furthest from the defect.", "bonds_and_near_distances_that_change_most_Å_from_-2_to_-3": ["Hf3–W1 2.886 → 2.721", "O4–W1 2.209 → 2.281", "Hf5–S1 3.399 → 3.461", "Hf2–O1 2.033 → 1.975", "Hf3–O6 2.241 → 2.296", "O1–W1 2.066 → 2.120"], "columns": "atom | place at x = 0, in Å from the defect's middle | move to x = 1, in Å | moments at x = 0 and 1, in μB | Bader charges likewise", "nearest_atoms": ["S1 | -0.97 -0.61 0.23 | 0.06 0.00 -0.01 | 0.05 0.01 | -1.14 -1.16", "W1 | 0.97 0.61 -0.23 | 0.04 0.08 -0.10 | 1.48 0.84 | 1.60 1.28", "O1 | 0.12 0.68 -2.11 | -0.06 0.00 -0.12 | 0.08 0.05 | -1.33 -1.32", "O2 | -0.32 1.93 0.72 | 0.02 0.03 -0.03 | 0.04 0.03 | -1.31 -1.32", "O3 | 2.73 1.37 -1.12 | 0.12 0.09 -0.05 | 0.04 0.02 | -1.38 -1.37", "O4 | 1.94 1.18 1.67 | -0.01 -0.01 0.03 | 0.06 0.02 | -1.40 -1.39", "O5 | 1.89 -1.34 -1.14 | 0.00 0.02 -0.01 | 0.02 0.02 | -1.39 -1.39", "Hf1 | -2.22 -2.60 0.57 | 0.01 0.03 -0.01 | 0.01 0.00 | 2.65 2.64", "Hf2 | -1.68 -0.26 -2.17 | 0.01 -0.01 0.01 | 0.03 0.01 | 2.68 2.66", "Hf3 | 1.25 2.33 -2.53 | 0.01 -0.04 0.02 | 0.02 -0.02 | 2.61 2.48", "Hf4 | 2.95 2.73 0.46 | -0.03 -0.05 0.01 | 0.04 -0.02 | 2.67 2.58", "Hf5 | -4.28 0.12 0.04 | 0.00 0.00 0.00 | 0.00 0.00 | 2.77 2.76", "O6 | 2.32 3.88 -3.76 | 0.02 0.01 -0.01 | 0.00 0.00 | -1.41 -1.41"]}, "curves_in_HSE06": {"columns": "x | Q in u½Å | the cell's energy in eV above its own minimum, of S_O–W_Hf(-2) | of S_O–W_Hf(-3). Brackets mark a point that the curve leaves out, as one charge's electrons are changing their state there or before it, and a dash one that wasn't obtained.", "points": ["-2.34 | -5.86 | 2.448 | –", "-1.68 | -4.21 | 1.384 | –", "-1.08 | -2.71 | 0.591 | –", "-0.51 | -1.29 | 0.137 | (1.006)", "0.00 | 0.00 | 0.000 | 0.516", "0.25 | 0.63 | 0.033 | 0.300", "0.50 | 1.26 | 0.133 | 0.137", "0.75 | 1.88 | 0.299 | 0.035", "1.00 | 2.51 | 0.532 | 0.000", "1.50 | 3.77 | 1.195 | 0.153", "1.98 | 4.98 | (2.106) | 0.615", "2.46 | 6.19 | – | 1.413", "2.96 | 7.42 | – | 2.611"]}, "repeats": {"HSE06_in_96_sites_at_one_k_point": {"level_above_valence_band_eV": 5.29, "distance_u½Å": 2.54, "relaxation_energies_eV": [0.82, 0.84], "barriers_eV": {"electron": 0.05, "hole": "over 2.5"}, "sum_of_that_cell's_own_two_relaxation_energies_at_those_structures_eV": {"HSE06 in our DFT code": 1.008, "HSE06 in VASP 6.6.1, at 600 eV": 1.007}}}, "host_crystal": {"primitive_cell_Å": ["5.1136 0.0000 -0.0068", "0.0000 5.1816 0.0000", "-0.8647 0.0000 5.2237"], "supercell_matrix": [[-1, 2, -1], [1, 2, 1], [2, -1, -1]], "nearest_image_Å": 12.4, "means_over_directions_in_r²SCAN": {"optical_permittivity": 4.55, "static_permittivity": 17.6, "mean_longitudinal_optical_phonon_meV": 83}, "masses_of_one_band_and_valley_in_HSE06": {"electron": {"density_of_states": 1.6, "harmonic_mean": 1.3}, "hole": {"density_of_states": 3.1, "harmonic_mean": 2.7}}}, "notes_on_the_results": {"notes_with_values_in_HSE06_unless_they_name_another_method": ["This S_O–W_Hf(-2) lies 0.02 eV above the lowest that was found at that charge, which lies on site 1 of O's 2 kinds (4 Hf at a mean 2.20 Å in the crystal). The level between the two charges' lowest states, which needs a change of site, is at 5.33 eV from the valence band's edge.", "S_O–W_Hf(-2) is never the lowest charge (a negative U), by at least 0.06 eV: -1 and -3 are equal at 5.39 eV from the valence band's edge, though their lowest states and its own aren't all on one kind of site."]}, "run_times": ["HSE06 relaxation and search for lower electronic states in our DFT code, 3 runs (144 atoms): 40 to 61 s each on one H100.", "HSE06 in our DFT code: both charges' relaxations, the points of both curves, and the searches for lower electronic states, 2 runs (96 to 144 atoms): 190 to 309 s each on one H100.", "HSE06 relaxation of the perfect supercell, and band edges in the primitive cell, in our DFT code, 2 runs (96 to 144 atoms): 12 to 19 s each on one H200.", "HSE06 electron–phonon couplings with the band edges in our DFT code (144 atoms): 227 s on one H100.", "DD-r²SCAN in our DFT code: both charges' relaxations, the points of both curves, and the searches for lower electronic states (144 atoms): 516 s on one H100.", "DD-r²SCAN relaxation of the perfect supercell, and band edges in the primitive cell, in our DFT code (144 atoms): 17 s on one H200.", "HISS in our DFT code: both charges' relaxations, the points of both curves, and the searches for lower electronic states (144 atoms): 398 s on one H100.", "HISS relaxation of the perfect supercell, and band edges in the primitive cell, in our DFT code (144 atoms): 49 s on one H200.", "r²SCAN in our DFT code: both charges' relaxations, the points of both curves, and the searches for lower electronic states (144 atoms): 1,579 s on 32 vCPUs (Intel Xeon 6975P-C).", "r²SCAN relaxation of the perfect supercell, and band edges in the primitive cell, in our DFT code (144 atoms): 20 s on 32 vCPUs (AMD EPYC)."]}